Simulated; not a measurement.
{"formula": "Er3B5O12", "space_group": "Pmna", "property": "refractive index and optical absorption", "method": {"name": "r²SCAN by independent particles, moved to HSE06's gap, without excitons, local fields, phonons or spin–orbit coupling", "program": "our DFT code", "known_error": "We have no test with 4f electrons held in the core, and in our tests on 54 other crystals with direct gaps over 1.2 eV, it missed the refractive index measured below the gap by 3% on average."}, "notes": ["The 4f electrons of Er are held in the core, so every transition from or to them is missing, and the real crystal can absorb light below these onsets.", "The onsets share the error of HSE06's gap. In our tests on 19 crystals other than halides to which it gave over 6 eV, HSE06 missed the measured gap, mostly an edge of absorption, by 0.65 eV on average, and was usually too narrow.", "The remaining notes are on the crystal's structure and ground state.", "The measured crystal that matches it was made under high pressure, and may be only metastable at normal pressure.", "Er is calculated as trivalent, with its 4f electrons held in the core, so their moment and levels are left out. Its PAW file is pslibrary's, regenerated with an added f projector that was set by agreement with VASP.", "The gap in r²SCAN is usually too narrow, but the 4f levels that are left out, above all Pr's and Tb's, can really lie inside a wide gap, and make the real one narrower still."], "values": {"refractive_index_at_long_wavelengths": 1.79, "electronic_permittivity": 3.22, "refractive_index_at_589_nm": 1.81, "refractive_index_at_589_nm_by_polarisation": {"along a": 1.82, "along b": 1.82, "along c": 1.78}, "birefringence_at_long_wavelengths": 0.036, "birefringence_at_589_nm": 0.037, "abbe_number": 80, "onset_of_direct_absorption_at_1_per_μm_eV": 7.49, "onset_above_band_gap_eV": 0.37, "onset_of_direct_absorption_at_10_per_μm_eV": 8.02, "direct_absorption_at_589_nm_per_μm": 0, "efficiency_of_an_ideal_solar_cell_0.5_μm_thick_by_direct_absorption_percent": 0.0}, "structure": {"cell": {"a": 12.783, "b": 4.592, "c": 12.456}, "sites": [["Er", "4e", 0.1324, 0, 0], ["Er", "8i", 0.1354, -0.0008, 0.3067], ["B", "4f", 0.3384, 0.5, 0], ["B", "4h", 0, 0.4565, 0.6256], ["B", "4h", 0, 0.4619, 0.8498], ["B", "8i", 0.2019, 0.469, 0.1511], ["O", "4g", 0.25, 0.3428, 0.25], ["O", "4h", 0, 0.242, 0.929], ["O", "4h", 0, 0.2417, 0.3611], ["O", "4h", 0, 0.3047, 0.7379], ["O", "8i", 0.0958, 0.335, 0.5738], ["O", "8i", 0.095, 0.3412, 0.1456], ["O", "8i", 0.2042, 0.2217, 0.8484], ["O", "8i", 0.2332, 0.3105, 0.4353]], "relaxed_in": "r²SCAN", "starting_structure": "a measured one from the Crystallography Open Database"}, "ground_state": {"method": "r²SCAN", "program": "our DFT code", "energy_above_hull_meV_per_atom": 10, "magnetic_order_without_4f_moments": "none"}, "notes_on_the_results": {"notes": ["Every transition is moved up by 1.20 eV, which makes the least direct gap 7.19 eV, as in HSE06. The band gap in HSE06 is 7.11 eV, and without phonons nothing is absorbed between the two.", "The transition across r²SCAN's least direct gap, at Γ, is weak: its Kane energy 2|p|²/m is 0.02 eV, as a mean over polarisations (0.00 along a, 0.05 along b and 0.00 along c). The first transition at that point whose mean Kane energy is 1 eV or more lies 1.44 eV higher.", "Some polarisation reaches 1 per μm at 7.38 eV, and at 7.54 eV all of them do, a spread of 0.16 eV. By axis, it is first reached at 7.38 eV along a, 7.50 eV along b and 7.54 eV along c.", "Up to 14 eV, the mean ε₂, smoothed by 0.1 eV, has a peak of 4.3 at 12.3 eV."]}, "run_times": {"this_property": ["Our DFT code, HSE06 single point with band energies (80 atoms, 8 k-points, bands at 5 k-points): 7.7 min on 32 vCPUs (AMD EPYC).", "Our DFT code, r²SCAN single point with independent-particle optics (80 atoms, 24 k-points, 12-point k-mesh for the optics, 494 bands, k·p interpolation between the k-points): 2.0 min on 16 vCPUs (AMD EPYC).", "Our DFT code, r²SCAN single point with independent-particle optics (80 atoms, 24 k-points, 1 k-point for the optics, 195 empty bands): 61 s on 16 vCPUs (AMD EPYC).", "Together these used 4.9 vCPU-hours."]}}